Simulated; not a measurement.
{"formula": "InSbO4", "space_group": "P2_1/c", "property": "infrared spectrum", "method": {"name": "r²SCAN, from the harmonic vibrations at Γ and the Born charges", "program": "dft", "known_error": "In our tests of r²SCAN on 200 measured infrared and Raman lines of 41 crystals, half of the frequencies were within 1.6% and nine in ten within 7%, soft ones worst, but no intensity was compared with a measurement."}, "notes": ["By symmetry, the optical modes are 6Ag + 6Bg, seen in Raman spectra alone; and 11Au + 10Bu, seen in infrared spectra alone.", "Only a few kinds of bond are examined in naming a mode's motion, so it may also stretch others.", "The lines are at their harmonic, transverse frequencies. Stability away from Γ wasn't calculated. Intensities are areas, averaged over directions and for a mole of the formula as it's written. A relative one has the largest as 100, and is null where symmetry forbids the line. Brackets give the direction of the field that is absorbed. Only the main shares of the kinetic energy are given.", "The values leave out spin–orbit coupling.", "The remaining notes are on the crystal's structure and ground state.", "The gap of an oxide of Zn, Cd, In or tetravalent Sn in r²SCAN is often half the real one."], "values": {"infrared_active_lines": 21, "strongest_line_cm-1": 473, "its_intensity_km_per_mol": 1187, "total_intensity_km_per_mol": 4442, "highest_polar_longitudinal_frequency_cm-1": 758, "lines": [{"frequency_cm-1": 107, "symmetry": "Ag", "relative_intensity": null, "raman_active": true, "kinetic_energy": "O 100%"}, {"frequency_cm-1": 111, "symmetry": "Au (∥ b)", "relative_intensity": 0, "raman_active": false, "kinetic_energy": "In 71%, Sb 23%"}, {"frequency_cm-1": 112, "symmetry": "Bu (⊥ b)", "relative_intensity": 2, "raman_active": false, "kinetic_energy": "In 62%, Sb 29%"}, {"frequency_cm-1": 143, "symmetry": "Au (∥ b)", "relative_intensity": 0, "raman_active": false, "kinetic_energy": "In 52%, Sb 38%"}, {"frequency_cm-1": 152, "symmetry": "Bu (⊥ b)", "relative_intensity": 0, "raman_active": false, "kinetic_energy": "In 69%, Sb 28%"}, {"frequency_cm-1": 153, "symmetry": "Au (∥ b)", "relative_intensity": 0, "raman_active": false, "kinetic_energy": "In 60%, Sb 34%"}, {"frequency_cm-1": 217, "symmetry": "Bu (⊥ b)", "relative_intensity": 23, "raman_active": false, "kinetic_energy": "O 78%"}, {"frequency_cm-1": 227, "symmetry": "Au (∥ b)", "relative_intensity": 10, "raman_active": false, "kinetic_energy": "O 69%, Sb 18%"}, {"frequency_cm-1": 255, "symmetry": "Au (∥ b)", "relative_intensity": 33, "raman_active": false, "kinetic_energy": "O 83%"}, {"frequency_cm-1": 258, "symmetry": "Ag", "relative_intensity": null, "raman_active": true, "kinetic_energy": "O 100%"}, {"frequency_cm-1": 258, "symmetry": "Bg", "relative_intensity": null, "raman_active": true, "kinetic_energy": "O 100%"}, {"frequency_cm-1": 263, "symmetry": "Bu (⊥ b)", "relative_intensity": 13, "raman_active": false, "kinetic_energy": "O 74%, In 15%"}, {"frequency_cm-1": 283, "symmetry": "Au (∥ b)", "relative_intensity": 5, "raman_active": false, "kinetic_energy": "Sb 47%, In 28%, O 25%"}, {"frequency_cm-1": 285, "symmetry": "Bu (⊥ b)", "relative_intensity": 3, "raman_active": false, "kinetic_energy": "Sb 60%, In 29%"}, {"frequency_cm-1": 307, "symmetry": "Bu (⊥ b)", "relative_intensity": 22, "raman_active": false, "kinetic_energy": "Sb 36%, In 33%, O 31%"}, {"frequency_cm-1": 327, "symmetry": "Au (∥ b)", "relative_intensity": 1, "raman_active": false, "kinetic_energy": "Sb 70%, In 24%"}, {"frequency_cm-1": 374, "symmetry": "Bg", "relative_intensity": null, "raman_active": true, "kinetic_energy": "O 100%"}, {"frequency_cm-1": 412, "symmetry": "Ag", "relative_intensity": null, "raman_active": true, "kinetic_energy": "O 100%"}, {"frequency_cm-1": 426, "symmetry": "Bg", "relative_intensity": null, "raman_active": true, "kinetic_energy": "O 100%"}, {"frequency_cm-1": 473, "symmetry": "Bu (⊥ b)", "relative_intensity": 100, "raman_active": false, "kinetic_energy": "O 71%, Sb 26%", "motion": "stretches Sb–O"}, {"frequency_cm-1": 488, "symmetry": "Au (∥ b)", "relative_intensity": 3, "raman_active": false, "kinetic_energy": "O 97%"}, {"frequency_cm-1": 495, "symmetry": "Ag", "relative_intensity": null, "raman_active": true, "kinetic_energy": "O 100%"}, {"frequency_cm-1": 509, "symmetry": "Bu (⊥ b)", "relative_intensity": 19, "raman_active": false, "kinetic_energy": "O 92%"}, {"frequency_cm-1": 527, "symmetry": "Bg", "relative_intensity": null, "raman_active": true, "kinetic_energy": "O 100%", "motion": "stretches Sb–O"}, {"frequency_cm-1": 554, "symmetry": "Au (∥ b)", "relative_intensity": 26, "raman_active": false, "kinetic_energy": "O 92%"}, {"frequency_cm-1": 612, "symmetry": "Ag", "relative_intensity": null, "raman_active": true, "kinetic_energy": "O 100%", "motion": "stretches Sb–O"}, {"frequency_cm-1": 614, "symmetry": "Bg", "relative_intensity": null, "raman_active": true, "kinetic_energy": "O 100%"}, {"frequency_cm-1": 633, "symmetry": "Bu (⊥ b)", "relative_intensity": 56, "raman_active": false, "kinetic_energy": "O 92%", "motion": "stretches Sb–O"}, {"frequency_cm-1": 639, "symmetry": "Au (∥ b)", "relative_intensity": 44, "raman_active": false, "kinetic_energy": "O 90%", "motion": "stretches Sb–O"}, {"frequency_cm-1": 686, "symmetry": "Ag", "relative_intensity": null, "raman_active": true, "kinetic_energy": "O 100%", "motion": "stretches Sb–O"}, {"frequency_cm-1": 708, "symmetry": "Bu (⊥ b)", "relative_intensity": 13, "raman_active": false, "kinetic_energy": "O 95%", "motion": "stretches Sb–O"}, {"frequency_cm-1": 712, "symmetry": "Au (∥ b)", "relative_intensity": 0, "raman_active": false, "kinetic_energy": "O 95%", "motion": "stretches Sb–O"}, {"frequency_cm-1": 770, "symmetry": "Bg", "relative_intensity": null, "raman_active": true, "kinetic_energy": "O 100%", "motion": "stretches Sb–O"}]}, "structure": {"cell": {"a": 5.754, "b": 4.802, "c": 5.691, "beta": 111.22}, "sites": [["In", "2a", 0, 0, 0], ["Sb", "2d", 0.5, 0, 0.5], ["O", "4e", 0.1712, 0.1714, 0.3686], ["O", "4e", 0.3631, 0.7141, 0.6737]], "relaxed_in": "r²SCAN", "starting_structure": "a calculated one from the Alexandria database"}, "ground_state": {"method": "r²SCAN", "program": "dft", "energy_above_hull_meV_per_atom": 0, "magnetic_order": "none"}, "notes_on_the_results": {"notes": ["The Born charges, as means over directions and each element's atoms, are 3.51 for In, 4.90 for Sb and −2.10 for O. A line's dipole needn't follow from the mean Born charges, since their principal values run from −3.13 to −1.31 for O."]}, "run_times": {"this_property": ["r²SCAN DFPT Γ-point phonons, permittivity and Born charges with their ground state (12 atoms, 96 k-points, further k-points of its own for the field's response): 83 s on 16 vCPUs (AMD EPYC)."]}}